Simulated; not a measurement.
{"material": "amorphous Si₆₁Mg₃₉ oxynitride with 26% N", "family": "silicate glasses and oxynitrides", "design": {"base": "Si", "second": "Mg", "second_percent": 39, "third": null, "third_percent": 0, "fourth": null, "fourth_percent": 0, "nitrogen": 26}, "nominal_atomic_percent": {"Mg": 16.08, "N": 15.28, "O": 43.48, "Si": 25.16}, "method": "One cell of this glass, which learned potentials quenched from the melt and DFT then relaxed. One cell's values scatter about the glass's. Springs kept the hot anions from pairing. So fast a quench leaves more disorder than a real glass has, and the composition may really crystallise or unmix. VASP then calculated the cells in r²SCAN+rVV10 at one k-point, without spin. A cell counts as relaxed if no force is over 0.15 eV/Å. A learned potential proposes how the ions follow a strain or a field, and directions in which it slides are pinned. That can leave one cell's modulus a fifth too high. The moduli are Voigt's averages, an upper bound. Neighbours are counted within 1.32 times the cation's usual distance to its three nearest anions, and their means are over the cations. The mean bond length averages each kind of bond's median. The formation energy is from the elements' crystals and molecules, whose runs had their own cutoff and k-meshes, with no correction. The electrons' responses are plain r²SCAN's. The spectrum is of independent electrons on a finer mesh, with the empty bands raised by HSE06's shift. Tauc's line is fitted where α is 30,000 to 200,000 per cm, and no gap is given where it ends well below the cells' lowest transitions. The index is at 633 nm, from ε∞ in a finite field, with that spectrum's dispersion.", "check_against_measurements": {"summary": "Against measurements on dense films and bulk glasses of oxides and oxynitrides, this method's mean error, and its root-mean-square error in a change, were: density 1% low and 5% (45 cases); Young's modulus 18% low and 21% (29 cases); index 1% high and 3% (34 cases); dielectric constant κ 3% low and 37% (76 cases); Tauc gap 13% low and 23% (31 cases, and 1 with no value). Over amorphous materials of all sorts, they were 1% high and 2% for 50 bond lengths, and 1% high and 13% for 53 coordination numbers. No formation energy or thermal conductivity was compared.", "properties": {"density": {"bar": "met", "least_change_taken_as_resolved": "12%"}, "Young's modulus": {"bar": "missed, with an error in a change of 21% (23% among films), against a bar of 11% and 64% for predicting no change", "least_change_taken_as_resolved": "26%"}, "refractive index": {"bar": "missed, with an error in a change of 4.1% among films, against a bar of 3.5% and 19% for predicting no change", "least_change_taken_as_resolved": "7%"}, "dielectric constant κ": {"bar": "missed, with an error in a change of 37% (45% among films), against a bar of 15% and 90% for predicting no change", "least_change_taken_as_resolved": "45%"}, "Tauc gap": {"bar": "missed, with an error in a change of 23%, against a bar of 9% and 39% for predicting no change", "least_change_taken_as_resolved": "26%"}, "mean bond length": {"bar": "missed, with an error in a change of 2.7% among films, against a bar of 2% and 22% for predicting no change", "least_change_taken_as_resolved": "4%"}, "mean coordination number": {"bar": "missed, with an error in a change of 13% (15% among films), against a bar of 10% and 69% for predicting no change", "least_change_taken_as_resolved": "17%"}}}, "atoms_in_the_cell": {"Mg": 16, "N": 16, "O": 44, "Si": 26}, "density_g_per_cm3": 2.791, "youngs_modulus_gpa": 123.355, "mean_coordination": 4.286, "mean_bond_length_angstrom": 1.836, "formation_energy_ev_per_atom": -2.434, "static_dielectric_constant": 7.134, "refractive_index": 1.695, "tauc_gap_ev": 5.21, "bulk_modulus_gpa": 77.428, "shear_modulus_gpa": 49.963, "electronic_dielectric_constant": 2.82, "hse06_gap_between_levels_at_gamma_ev": 4.422, "failures": [], "structure_from_the_learned_potential": {"cubic_cell_side_angstrom": 10.705, "positions_angstrom": {"Mg": [[7.169, 2.838, 3.454], [10.596, 2.814, 5.543], [7.915, 1.276, 0.553], [7.064, 4.637, 8.872], [5.83, 6.656, 5.264], [4.472, 0.318, 1.793], [8.485, 9.959, 8.796], [0.009, 8.414, 10.604], [4.912, 2.788, 8.0], [0.18, 7.656, 5.791], [3.317, 9.192, 4.289], [0.104, 3.322, 1.59], [8.892, 5.278, 3.899], [2.088, 6.786, 9.147], [9.82, 4.614, 8.619], [2.957, 0.961, 6.009]], "N": [[8.186, 1.126, 2.716], [9.151, 3.074, 7.208], [7.943, 9.861, 4.835], [1.736, 6.307, 5.69], [0.466, 2.074, 3.197], [7.279, 4.411, 2.137], [7.982, 8.083, 9.292], [5.253, 9.152, 8.708], [0.114, 1.784, 9.027], [4.406, 2.457, 5.617], [7.142, 8.944, 2.797], [7.106, 1.596, 5.799], [5.754, 6.385, 9.542], [3.634, 7.041, 7.737], [4.741, 10.545, 6.034], [9.85, 5.225, 1.909]], "O": [[5.844, 8.259, 0.605], [5.601, 6.698, 2.884], [6.088, 0.325, 0.395], [4.134, 7.674, 5.159], [5.786, 0.753, 3.636], [8.173, 1.327, 9.285], [7.788, 6.607, 0.804], [3.748, 10.388, 10.56], [6.467, 3.757, 7.245], [9.691, 7.952, 4.061], [7.625, 6.827, 4.597], [4.764, 5.107, 1.132], [8.539, 4.374, 10.263], [8.416, 5.734, 7.911], [6.456, 7.318, 7.131], [2.46, 0.375, 4.253], [2.681, 2.889, 8.756], [5.291, 0.845, 8.557], [3.154, 1.685, 2.131], [1.733, 8.735, 9.589], [1.431, 3.64, 0.32], [1.491, 5.907, 2.861], [4.347, 5.268, 5.762], [1.406, 0.332, 0.165], [7.216, 10.168, 7.236], [0.807, 6.534, 0.076], [9.851, 1.781, 0.803], [1.007, 4.963, 8.645], [5.396, 3.76, 9.638], [9.574, 1.123, 4.998], [7.911, 3.927, 4.913], [10.651, 4.626, 4.677], [5.183, 4.115, 3.589], [3.206, 5.243, 9.842], [10.365, 10.249, 2.86], [2.348, 0.337, 8.358], [9.318, 7.998, 6.917], [0.236, 7.976, 1.873], [9.821, 10.136, 10.261], [4.416, 9.172, 2.599], [2.547, 4.015, 4.334], [1.339, 8.711, 4.339], [1.408, 2.006, 6.599], [9.407, 0.344, 7.282]], "Si": [[1.97, 4.144, 9.653], [7.66, 3.188, 6.334], [0.171, 8.795, 3.277], [2.007, 1.444, 3.158], [1.418, 5.256, 4.403], [8.286, 0.301, 6.032], [9.816, 1.003, 3.367], [8.129, 7.307, 7.765], [1.572, 1.798, 8.177], [8.396, 5.093, 1.02], [7.251, 10.574, 3.409], [8.064, 8.306, 4.154], [9.309, 1.738, 8.209], [5.614, 10.266, 7.431], [3.321, 6.637, 6.133], [5.222, 10.465, 9.851], [4.101, 3.924, 4.839], [5.495, 1.187, 5.29], [0.461, 6.275, 1.63], [5.689, 8.234, 2.23], [5.765, 5.112, 2.386], [5.169, 7.458, 8.251], [6.923, 7.403, 10.399], [4.774, 5.101, 10.234], [2.307, 10.205, 9.795], [10.615, 0.844, 10.477]]}}, "structure_relaxed_by_dft": {"cubic_cell_side_angstrom": 10.679, "positions_angstrom": {"Mg": [[7.127, 2.823, 3.448], [10.576, 2.809, 5.528], [7.88, 1.311, 0.555], [7.052, 4.611, 8.84], [5.823, 6.625, 5.25], [4.468, 0.335, 1.797], [8.449, 9.946, 8.783], [10.643, 8.378, 10.561], [4.888, 2.788, 7.987], [0.188, 7.635, 5.77], [3.33, 9.17, 4.277], [0.104, 3.329, 1.594], [8.877, 5.272, 3.896], [2.065, 6.772, 9.113], [9.795, 4.603, 8.596], [2.941, 0.944, 6.001]], "N": [[8.172, 1.132, 2.718], [9.121, 3.071, 7.189], [7.935, 9.836, 4.821], [1.735, 6.282, 5.674], [0.469, 2.089, 3.202], [7.249, 4.373, 2.111], [7.981, 8.055, 9.272], [5.249, 9.128, 8.692], [0.111, 1.783, 9.017], [4.387, 2.44, 5.612], [7.123, 8.915, 2.791], [7.088, 1.59, 5.776], [5.745, 6.359, 9.516], [3.618, 7.031, 7.724], [4.726, 10.5, 6.004], [9.821, 5.209, 1.906]], "O": [[5.825, 8.233, 0.595], [5.592, 6.675, 2.883], [6.074, 0.336, 0.405], [4.138, 7.652, 5.15], [5.769, 0.756, 3.614], [8.144, 1.329, 9.268], [7.763, 6.584, 0.815], [3.735, 10.345, 10.55], [6.437, 3.757, 7.214], [9.681, 7.929, 4.041], [7.619, 6.801, 4.591], [4.733, 5.092, 1.138], [8.518, 4.359, 10.228], [8.397, 5.719, 7.881], [6.441, 7.303, 7.108], [2.463, 0.384, 4.231], [2.687, 2.877, 8.739], [5.263, 0.849, 8.534], [3.17, 1.724, 2.127], [1.703, 8.71, 9.572], [1.436, 3.632, 0.328], [1.495, 5.882, 2.841], [4.337, 5.248, 5.763], [1.4, 0.341, 0.186], [7.201, 10.147, 7.219], [0.776, 6.507, 0.051], [9.816, 1.796, 0.818], [1.01, 4.939, 8.607], [5.395, 3.741, 9.625], [9.561, 1.118, 4.994], [7.891, 3.922, 4.887], [10.621, 4.615, 4.659], [5.177, 4.099, 3.596], [3.2, 5.241, 9.813], [10.355, 10.23, 2.843], [2.335, 0.328, 8.345], [9.289, 7.992, 6.875], [0.246, 7.954, 1.856], [9.784, 10.116, 10.246], [4.408, 9.157, 2.589], [2.541, 3.991, 4.318], [1.359, 8.686, 4.325], [1.402, 2.003, 6.585], [9.39, 0.34, 7.275]], "Si": [[1.974, 4.135, 9.633], [7.635, 3.185, 6.309], [0.188, 8.777, 3.26], [2.017, 1.484, 3.156], [1.419, 5.239, 4.386], [8.275, 0.3, 6.019], [9.803, 1.009, 3.356], [8.11, 7.292, 7.735], [1.564, 1.795, 8.164], [8.372, 5.067, 1.016], [7.241, 10.548, 3.395], [8.053, 8.283, 4.148], [9.286, 1.741, 8.194], [5.593, 10.238, 7.41], [3.312, 6.622, 6.122], [5.206, 10.437, 9.832], [4.09, 3.906, 4.841], [5.478, 1.175, 5.276], [0.458, 6.255, 1.616], [5.674, 8.211, 2.222], [5.747, 5.089, 2.381], [5.155, 7.439, 8.235], [6.914, 7.377, 10.372], [4.764, 5.085, 10.214], [2.292, 10.177, 9.788], [10.58, 0.85, 10.47]]}}, "run_times": ["melt and quench on the learned potential PET-MAD-S 1.6 (with VASP's single points, to correct its pressure), 6 runs (97 to 104 atoms): 6,625 to 10,714 s each on 4 vCPUs (AMD EPYC).", "r²SCAN+rVV10 relaxation in VASP, 6 runs (97 to 104 atoms): 228 to 1,828 s each on 16 vCPUs (AMD EPYC).", "r²SCAN response to a field in VASP, 4 runs (97 to 104 atoms): 619 to 1,552 s each on 16 vCPUs (AMD EPYC, Intel Xeon).", "r²SCAN+rVV10 force constants in VASP, 4 runs (97 to 104 atoms): 424 to 794 s each on 16 vCPUs (AMD EPYC).", "r²SCAN+rVV10 elastic constants in VASP, 6 runs (97 to 104 atoms): 650 to 1,126 s each on 16 vCPUs (AMD EPYC).", "HSE06 levels in VASP, 4 runs (97 to 104 atoms): 90 to 148 s each on 16 vCPUs (AMD EPYC).", "r²SCAN optical spectrum in VASP, 4 runs (97 to 104 atoms): 338 to 742 s each on 16 vCPUs (AMD EPYC, Intel Xeon)."]}